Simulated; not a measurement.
{"formula": "Rb2ZrIBr5", "space_group": "I4mm", "property": "effective masses", "method": {"name": "r²SCAN+rVV10 without spin–orbit coupling or phonons, as the bare bands' conductivity masses, averaged over each edge's carriers at 300 K", "program": "The DFT code and BoltzTraP2 26.3.1", "known_error": "In our tests against HSE06 with spin–orbit coupling, r²SCAN's mean masses were 8% off for the electrons of 12 semiconductors and 13% off for the holes of nine, which were mostly too light."}, "notes": ["A carrier's mass is the harmonic mean over directions.", "The distance to the next band is the least at one k-point, among the states within 0.1 eV of the edge.", "Spin–orbit coupling on its heavy atoms can change the masses markedly.", "Spin–orbit coupling splits a degenerate valence top, and can make the holes' density-of-states mass lighter.", "Coordinates of k are in the reciprocal axes of the conventional cell.", "The remaining notes are on the crystal's structure and ground state.", "The gap of a halide in r²SCAN+rVV10 is typically 25 to 35% too narrow, by our tests.", "With spin–orbit coupling a gap in r²SCAN+rVV10 is usually too narrow, so it needn't be nearer the real one than the gap without."], "structure": {"cell": {"a": 7.556, "c": 10.971}, "sites": [["Rb", "4b", 0, 0.5, 0], ["Zr", "2a", 0, 0, 0.247], ["I", "2a", 0, 0, 0.5095], ["Br", "2a", 0, 0, 0.0074], ["Br", "8c", 0.2452, 0.2452, 0.2531]], "relaxed_in": "r²SCAN+rVV10", "starting_structure": "a calculated one from the Alexandria database"}, "values": {"electron_mass_mₑ": 1.7, "electron_masses_by_direction_mₑ": {"in the ab plane": 2.3, "along c": 1.1}, "electron_density_of_states_mass_mₑ": 6.3, "effective_density_of_conduction_states_at_300_K_per_cm3": 3.9e+20, "conduction_bottom_at": "zone-boundary point k = (0.5, 0.5, 0)", "distance_to_the_next_conduction_band_eV": 0.0, "hole_mass_mₑ": 1.2, "hole_masses_by_direction_mₑ": {"in the ab plane": 1.8, "along c": 0.67}, "hole_density_of_states_mass_mₑ": 2.6, "effective_density_of_valence_states_at_300_K_per_cm3": 1.1e+20, "valence_top_at": "Γ", "distance_to_the_next_valence_band_eV": 0.0}, "ground_state": {"method": "r²SCAN+rVV10", "program": "dft", "energy_above_hull_meV_per_atom": 8, "magnetic_order": "none"}, "notes_on_the_results": {"notes": ["The conduction band comes within 0.02 eV of its bottom at Γ too.", "Two bands meet at the valence top, to within 5 meV."]}, "run_times": {"this_property": ["r²SCAN+rVV10 single point with band energies, 2 runs (9 atoms, 3×3×3 k-mesh): 12 s (bands at 1 k-point) and 19 s (bands at 27 k-points) on 4 vCPUs (Intel Xeon).", "r²SCAN+rVV10 single point with band energies, 4 runs (9 atoms, 3×3×3 k-mesh): from 20 s (bands at 150 k-points) to 27 s (bands at 320 k-points) on 16 vCPUs (Intel Xeon), summing to 90 s.", "BoltzTraP2, band interpolation and Boltzmann transport (9 atoms, 7 bands, 401 irreducible k-points): 6 s on 4 vCPUs (AMD EPYC).", "Together these used 26 vCPU-minutes."]}}